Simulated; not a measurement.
{"formula": "Co5Al4Ge", "space_group": "P4/mmm", "property": "relaxed structure and formation energy", "method": {"name": "r²SCAN", "program": "dft", "known_error": "On magnetic metals in our tests, it missed measured formation enthalpies by 0.08 eV per atom and volumes by 2% on average. Its competing phases and elements may have used one too. Put on one zero, their energies agreed within 0.13 meV per atom in nine of ten, but about one magnetic run in fifty ended in another state."}, "notes": ["A learned potential took the relaxation's first steps, and DFT finished it. No distortion of lower symmetry was looked for, except any that an order of spins or orbitals brings, so the crystal may be unstable against one.", "The hull is built from a list of measured and predicted phases of these elements, in the same method. Most of those were relaxed by a learned potential and then loosely by DFT, which in a few left the potential's cell as it was.", "In our tests the cohesive energies of 22 transition metals missed by 0.4 eV per atom on average, and a compound carries its elements' errors in proportion.", "The states at the Fermi level are averaged over about 0.1 eV.", "A label such as Co1 counts that element's sites, in the structure's order.", "The formation energy is relative to ferromagnetic fcc Co (lower in r²SCAN than its usual form), fcc Al and diamond Ge.", "Our list of phases has no other structure of this formula, so none was compared.", "r²SCAN puts the magnetic metals Cr, Fe and Co too low in energy beside many of their compounds, so one that has been made can seem unstable, most of all where that element is among its competing phases. In our tests, the formation energies of CoSb, Co₂P, Zr₂Co, HfCo₂, FeGe, FeSi and Cr₃Si lay about 0.1 to 0.2 eV per atom above measured ones, but those of Pt's alloys with Cr or Fe (CrPt₃, FePt, FePt₃ and Fe₃Pt) lay about as far below.", "r²SCAN can give a metal moments that are too large, or that the real one lacks, and can choose the wrong order."], "caution": "Some of these results are doubtful; see the notes after them.", "structure": {"cell": {"a": 2.873, "c": 13.932}, "sites": [["Co", "1a", 0, 0, 0], ["Co", "2g", 0, 0, 0.2006], ["Co", "2g", 0, 0, 0.4039], ["Al", "2h", 0.5, 0.5, 0.0998], ["Al", "2h", 0.5, 0.5, 0.2975], ["Ge", "1d", 0.5, 0.5, 0.5]], "relaxed_in": "r²SCAN", "before_relaxation": {"source": "a calculated one from the Alexandria database", "space_group": "P4/mmm", "cell": {"a": 2.868, "c": 14.284}, "sites": [["Co", "1a", 0, 0, 0], ["Co", "2g", 0, 0, 0.1992], ["Co", "2g", 0, 0, 0.4022], ["Al", "2h", 0.5, 0.5, 0.0997], ["Al", "2h", 0.5, 0.5, 0.2979], ["Ge", "1d", 0.5, 0.5, 0.5]]}}, "values": {"formation_energy_eV_per_atom": -0.414, "energy_above_hull_meV_per_atom": 37, "cohesive_energy_eV_per_atom": 4.6, "band_gap_eV": 0.0, "states_at_fermi_level_per_eV_per_atom": 0.26, "unenhanced_sommerfeld_coefficient_mJ_per_K2_per_mol_of_atoms": 0.61, "density_g_per_cm3": 6.86, "volume_Å3_per_atom": 11.5, "magnetic_order": "antiferromagnetic", "kind_of_order_is_decided_in_this_method": false, "net_moment_μB_per_formula_unit": 0.0, "dimensions_of_bonding": 3, "is_polar": false, "nearest_neighbours_Å": {"Co–Ge": 2.43, "Co–Al": 2.44}, "neighbours": {"Co1": "8 Al at 2.46 Å and 6 Co (2 at 2.79 and 4 at 2.87 Å)", "Co2": "8 Al (4 at 2.44 and 4 at 2.47 Å) and 6 Co (1 at 2.79, 1 at 2.83 and 4 at 2.87 Å)", "Co3": "4 Ge at 2.43 Å, 4 Al at 2.51 Å and 6 Co (1 at 2.68, 1 at 2.83 and 4 at 2.87 Å)", "Al1": "8 Co (4 at 2.46 and 4 at 2.47 Å) and 6 Al (1 at 2.76, 1 at 2.78 and 4 at 2.87 Å)", "Al2": "8 Co (4 at 2.44 and 4 at 2.51 Å), 5 Al (1 at 2.76 and 4 at 2.87 Å) and 1 Ge at 2.82 Å", "Ge": "8 Co at 2.43 Å and 2 Al at 2.82 Å"}, "shortest_distances_of_other_pairs_Å": {"Ge–Ge": 2.87}, "lowest_mixture_of_other_formulas": [{"formula": "CoAl", "space_group": "Pm-3m", "share_of_atoms": 0.8, "formation_energy_eV_per_atom": -0.537, "structure_is_from": "the Materials Project"}, {"formula": "CoGe", "space_group": "Pnma", "share_of_atoms": 0.2, "formation_energy_eV_per_atom": -0.104, "structure_is_by_analogy": true}], "energy_above_that_mixture_meV_per_atom": 37}, "notes_on_the_results": {"notes": ["The relaxed crystal is itself among the listed phases, one from Alexandria.", "The magnetic order is undecided, since the lowest states are too close to rank with confidence.", "Its electrons could fill whole bands, but these overlap the next by at least 1.55 eV."]}, "run_times": {"relaxation_and_ground_state": ["The learned potential PET-OMat, first guess at the structure, which DFT may not use (10 atoms): 7 s on 4 vCPUs (Intel Xeon).", "r²SCAN single point, 9 runs (spin-polarised): from 45 s to 4.0 min (both of those: 20 atoms, 144 k-points, light settings) on 4 vCPUs (AMD EPYC), summing to 19 min.", "r²SCAN single point, 5 runs (20 atoms, 144 k-points, spin-polarised, light settings): 1.9 to 2.8 min each on 16 vCPUs (AMD EPYC), summing to 11 min.", "r²SCAN relaxation, 8 runs (spin-polarised): from 12 s (10 atoms, 324 k-points, 5 steps) to 33 s (20 atoms, 392 k-points, 4 steps) on 16 vCPUs (AMD EPYC), summing to 2.5 min.", "r²SCAN single point, 14 runs: from 5 s (10 atoms, 288 k-points, light settings) to 42 s (10 atoms, 288 k-points, spin-polarised, light settings) on 4 vCPUs (AMD EPYC), summing to 5.2 min.", "r²SCAN single point, 8 runs (spin-polarised): from 8 s (20 atoms, 144 k-points, light settings) to 22 s (20 atoms, 392 k-points) on 16 vCPUs (AMD EPYC), summing to 98 s.", "r²SCAN single point, with its SCF unconverged (20 atoms, 144 k-points, spin-polarised, light settings): 2.9 min on 4 vCPUs (AMD EPYC).", "r²SCAN single point with band energies (20 atoms, 392 k-points, bands at 126 k-points, spin-polarised): 55 s on 16 vCPUs (Intel Xeon).", "Together these used 6.2 vCPU-hours."]}}